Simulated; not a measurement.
{"subject": "Segregation of Cl to the coincidence interface of Mo(110) with Ti-terminated TiN(111)", "series": ["Guests at the coincidence interface of Mo(110) with Ti-terminated TiN(111), in which the guest changes", "Cl at the interfaces of Mo (bcc), in which the other material or the faces that meet changes"], "method": "Plane-wave PAW r²SCAN, at a cutoff of 510 eV, with no spin–orbit coupling, zero-point energy or entropy. The periodic cell has 175 sites and one guest for every 0.98 nm² of the interface, 7.7 Å from its images. Its size is fixed, and its second interface, whose atoms are held, is 13.5 Å away across the Mo. The learned potential PET-MAD proposed forms at the interface from 104 starts. r²SCAN relaxed 8 of those forms, mostly the likeliest to be lowest. The perfect crystal, in a cell of 128 sites, was searched likewise. The starts had the guest both on sites and in holes, and an atom that it replaces goes to the perfect crystal. A guest beside a vacancy wasn't tried, and a large one may lie lower there. Nor was it tried on the sites of the TiN or inside that, where it may lie lower. Relaxations ran to 0.015 eV/Å, looser than the program's default, on 4 k-points with a Gaussian smearing of 0.25 eV. Each energy is a single point on 24 k-points, at a smearing of 0.15 eV, with a search for lower electronic states, extrapolated to no smearing. In those the program solves a few k-points and interpolates to the rest, which isn't its default, and the search's trials take a coarser mesh. The other cells' meshes are about as dense. The other methods are such single points on r²SCAN's lowest structures, scaled to their own volume of Mo: PBEsol (480 eV, lengths × 0.9932) and RPBE (480 eV, lengths × 1.008). Neighbours are an element's atoms up to 1.25 times as far as its nearest. A segregation energy is a form's energy less that of the guest's lowest form in the perfect crystal, so a negative one means that the interface binds it. Whether the guest would dissolve or precipitate isn't tested.", "known_errors": "In our tests on 6 cases at interfaces, twice the area moved the lowest segregation energy by 0.04 eV on average (8% of the mean size, and at most 0.11 eV), and the change in the work of separation by 0.07 eV on average (8% of the mean size, and at most 0.18 eV). Harder searches on other potentials found a form over 0.05 eV lower, in the bulk or at the interface, in none of 20 random cases, and on the faces in 4 of 20. None of those tests had a compound wire or SiO2. ", "lab_check": "Too few measurements could be compared to pass or fail our segregation energies at interfaces. Against the only one, a loosely measured enthalpy at Al's interface with Al₂O₃, r²SCAN bound the guest too weakly, by 57% of the measured size.", "clean_interface": {"method": "r²SCAN", "surface_cells_of_wire_and_partner": [14, 13], "angle_between_their_shortest_lattice_vectors_deg": 0.8, "wire_strain_percent": 0, "partner_principal_strains_percent": [0.2, -2.7], "wire_thickness_A": 13.5, "partner_thickness_A": 9.7, "wire_atoms_in_a_full_layer": 14, "wire_atoms_added_at_the_interface": 0, "wires_outer_layers": [{"atoms": 14, "spacing_from_the_partners_first_layer_A": 2.35}], "pairs_across_the_interface": {"Mo-N": {"shortest_A": 3.59}, "Mo-Ti": {"shortest_A": 2.71, "within_3.77_A": {"pairs_per_nm2": 51.9, "mean_A": 3.07}}}, "work_of_separation_J_m2": 5.09, "work_of_parting_one_layer_within_the_wire_J_m2": 6.05, "found_by": "learned potentials' searches over translations and the number of the wire's atoms, with the lowest forms relaxed in r²SCAN. The orientation and termination were chosen, and the interface was kept sharp."}, "in_the_perfect_crystal": [{"form": "in place of Mo", "r²SCAN": {"site_without_the_guest": {"neighbours": "14 Mo at a mean 2.91 Å", "Voronoi_volume_A3": 15.6}, "guest_off_that_site_A": 0.47, "guest_to_neighbours_A": {"Mo": [2.49, 2.49, 2.49, 2.49, 2.77, 3.04, 3.05, 3.05, 3.05]}, "guest_Voronoi_volume_A3": 15.7, "largest_move_of_the_host_A": 0.09, "guest_Bader_charge_e": -0.8, "guest_Hirshfeld_moment_muB": 0.0}, "PBEsol": {"guest_Hirshfeld_moment_muB": 0.0}, "RPBE": {"guest_Hirshfeld_moment_muB": 0.0}}], "at_the_interface": [{"form": "in place of Mo, 0.6 Å from the plane (the roomiest site)", "such_places_per_nm2": 1.02, "r²SCAN": {"site_without_the_guest": {"neighbours": "10 Mo at a mean 2.91 Å, 3 Ti at a mean 2.97 Å and 3 N at a mean 3.97 Å", "Voronoi_volume_A3": 16.5}, "guest_off_that_site_A": 0.92, "guest_to_neighbours_A": {"Ti": [2.43, 2.49, 2.57], "Mo": [2.5, 2.58, 2.65, 3.0], "N": [3.29, 3.35, 3.5]}, "guest_Voronoi_volume_A3": 16.4, "largest_move_of_the_host_A": 0.09, "guest_Bader_charge_e": -0.97, "guest_Hirshfeld_moment_muB": 0.0, "segregation_energy_eV": -1.62}, "PBEsol": {"guest_Hirshfeld_moment_muB": 0.0}, "RPBE": {"guest_Hirshfeld_moment_muB": 0.0}}, {"form": "in place of Mo, 0.6 Å from the plane", "such_places_per_nm2": 1.02, "r²SCAN": {"site_without_the_guest": {"neighbours": "10 Mo at a mean 2.91 Å, 4 Ti at a mean 3.13 Å and 3 N at a mean 4.01 Å", "Voronoi_volume_A3": 16.5}, "guest_off_that_site_A": 1.0, "guest_to_neighbours_A": {"Ti": [2.39, 2.54, 2.59], "Mo": [2.46, 2.6, 2.63, 2.99], "N": [3.29, 3.32, 3.56]}, "guest_Voronoi_volume_A3": 16.5, "largest_move_of_the_host_A": 0.16, "guest_Bader_charge_e": -0.97, "guest_Hirshfeld_moment_muB": 0.0, "segregation_energy_eV": -1.59}}, {"form": "in place of Mo, 0.6 Å from the plane", "such_places_per_nm2": 1.02, "r²SCAN": {"site_without_the_guest": {"neighbours": "10 Mo at a mean 2.90 Å and 3 Ti at a mean 2.94 Å", "Voronoi_volume_A3": 16.3}, "guest_off_that_site_A": 0.85, "guest_to_neighbours_A": {"Ti": [2.45, 2.48, 2.55], "Mo": [2.55, 2.56, 2.68, 3.0], "N": [3.3, 3.39, 3.45]}, "guest_Voronoi_volume_A3": 16.4, "largest_move_of_the_host_A": 0.13, "guest_Bader_charge_e": -0.96, "guest_Hirshfeld_moment_muB": 0.0, "segregation_energy_eV": -1.58}}, {"form": "in place of Mo, 0.6 Å from the plane", "such_places_per_nm2": 1.02, "r²SCAN": {"site_without_the_guest": {"neighbours": "10 Mo at a mean 2.90 Å, 3 Ti at a mean 2.98 Å and 3 N at a mean 4.08 Å", "Voronoi_volume_A3": 16.4}, "guest_off_that_site_A": 0.91, "guest_to_neighbours_A": {"Ti": [2.47, 2.5, 2.5], "Mo": [2.51, 2.53, 2.69, 2.99], "N": [2.98]}, "guest_Voronoi_volume_A3": 16.2, "largest_move_of_the_host_A": 0.11, "guest_Bader_charge_e": -0.93, "guest_Hirshfeld_moment_muB": 0.0, "segregation_energy_eV": -1.51}}, {"form": "in place of Mo, 0.6 Å from the plane", "such_places_per_nm2": 1.02, "r²SCAN": {"site_without_the_guest": {"neighbours": "10 Mo at a mean 2.89 Å, 3 Ti at a mean 2.97 Å and 3 N at a mean 4.15 Å", "Voronoi_volume_A3": 16.2}, "guest_off_that_site_A": 0.82, "guest_to_neighbours_A": {"Ti": [2.44, 2.49, 2.58], "Mo": [2.49, 2.56, 2.73, 2.99, 3.1], "N": [3.0]}, "guest_Voronoi_volume_A3": 16.1, "largest_move_of_the_host_A": 0.11, "guest_Bader_charge_e": -0.93, "guest_Hirshfeld_moment_muB": 0.0, "segregation_energy_eV": -1.51}}, {"form": "in place of Mo, 0.6 Å from the plane", "such_places_per_nm2": 1.02, "r²SCAN": {"site_without_the_guest": {"neighbours": "10 Mo at a mean 2.89 Å and 3 Ti at a mean 2.92 Å", "Voronoi_volume_A3": 16.2}, "guest_off_that_site_A": 0.78, "guest_to_neighbours_A": {"Ti": [2.42, 2.54, 2.54], "Mo": [2.53, 2.62, 2.71, 3.01, 3.12], "N": [3.33, 3.41, 3.44]}, "guest_Voronoi_volume_A3": 16.4, "largest_move_of_the_host_A": 0.15, "guest_Bader_charge_e": -0.96, "guest_Hirshfeld_moment_muB": 0.0, "segregation_energy_eV": -1.48}}, {"form": "in place of Mo, 3.4 Å from the plane (the tightest site)", "such_places_per_nm2": 1.02, "r²SCAN": {"site_without_the_guest": {"neighbours": "14 Mo at a mean 2.90 Å", "Voronoi_volume_A3": 15.5}, "guest_off_that_site_A": 0.47, "guest_to_neighbours_A": {"Mo": [2.42, 2.42, 2.5, 2.6, 2.74, 2.95]}, "guest_Voronoi_volume_A3": 15.6, "largest_move_of_the_host_A": 0.12, "guest_Bader_charge_e": -0.8, "guest_Hirshfeld_moment_muB": 0.0, "segregation_energy_eV": -0.16}}], "lowest_form": {"segregation_energy_eV": {"r²SCAN": -1.62, "PBEsol": -1.34, "RPBE": -1.39}, "agreement": "The methods agree on the sign. In r²SCAN, PBEsol and RPBE the interface binds the guest. They span 0.28 eV, or 17% of the largest."}, "cohesion": {"method": "The cell is parted between its two materials by 13 Å of vacuum, with a dipole correction, and relaxed. The change in the work of separation is the guest's energy on the faces less that in its lowest form at the interface (Rice and Wang's measure), so a positive one strengthens it and a negative one embrittles it. This is ideal brittle parting, with no plasticity, and it matters only as far as the guest gathers there. r²SCAN relaxed 4 of the potential's forms on the faces. The two materials stay joined at the cell's second interface.", "lab_check": "This sort missed its lab check, of the sign of a guest's effect on adhesion. With the guest in the lowest form that counted on either face, r²SCAN (in some cases r²SCAN+rVV10) had the right sign in 12 of 13 cases where it lowers a measured adhesion, and in 6 of 11 where it raises one (3 of 11 before we found values on oxides' faces unsound, and stopped counting them). With the guest kept on the wire's face those were 9 of 13 and 9 of 11. Most of the measurements are loose, and a bare face can be far more reactive than a real one.", "doubts": ["Some of these results are doubtful; see the notes after them."], "with_the_guest_on_the_face_of_the_wire": {"form": "added, 1.9 Å beyond the outermost plane of the face of Mo", "r²SCAN": {"guest_to_neighbours_A": {"Mo": [2.5, 2.57, 2.57]}, "largest_move_of_the_host_A": 0.1, "guest_Bader_charge_e": -0.65, "guest_Hirshfeld_moment_muB": 0.0, "change_in_work_function_eV": -0.05, "segregation_energy_eV": -6.3}, "PBEsol": {"guest_Hirshfeld_moment_muB": 0.0}, "RPBE": {"guest_Hirshfeld_moment_muB": 0.0}, "change_in_work_of_separation_eV_per_guest": {"r²SCAN": -4.68, "PBEsol": -4.37, "RPBE": -4.54}, "at_this_coverage": {"r²SCAN": {"J_m2": -0.76, "percent_of_the_clean_work": -15.0}}, "agreement": "The methods agree on the sign. In r²SCAN, PBEsol and RPBE it lowers the work of this parting, which isn't the easiest. They span 0.31 eV, or 7% of the largest."}, "with_the_guest_on_the_face_of_the_other_material": {"form": "added, 1.8 Å beyond the outermost plane of the face of TiN", "r²SCAN": {"guest_to_neighbours_A": {"Ti": [2.49, 2.5, 2.5], "N": [3.36, 3.4, 3.41]}, "largest_move_of_the_host_A": 0.03, "guest_Bader_charge_e": -0.81, "guest_Hirshfeld_moment_muB": 0.09, "change_in_work_function_eV": -0.09, "segregation_energy_eV": -7.07}, "PBEsol": {"guest_Hirshfeld_moment_muB": 0.07}, "RPBE": {"guest_Hirshfeld_moment_muB": 0.08}, "change_in_work_of_separation_eV_per_guest": {"r²SCAN": -5.45, "PBEsol": -5.19, "RPBE": -5.36}, "at_this_coverage": {"r²SCAN": {"J_m2": -0.89, "percent_of_the_clean_work": -17.5}}, "agreement": "The methods agree on the sign. In r²SCAN, PBEsol and RPBE it lowers the work of separation of the interface. They span 0.26 eV, or 5% of the largest."}, "notes_on_the_results": {"doubts": ["In r²SCAN, PBEsol and RPBE, on the faces, the cell without the guest is magnetic, and the guest can change its moments."]}}, "structure": {"about": "The lowest form at the interface, relaxed in r²SCAN, in Å, from the guest outwards. The interface is normal to z.", "cell": [[7.276, 2.573, 0.0], [-1.819, 12.863, 0.0], [1.408, 1.398, 23.122]], "atoms": "Cl 0.00 0.00 0.00; Ti 1.51 -0.70 1.77; Ti -1.54 -0.70 1.82; Mo -2.35 0.57 -0.65; Ti -0.18 1.89 1.73; Mo 1.40 -2.07 -0.64; Mo -1.45 -2.12 -0.64; Mo -0.44 -0.75 -2.87; N -0.02 -1.53 2.91; Mo 3.19 0.52 -0.64; Mo -0.36 3.21 -0.69; N 1.34 1.04 2.89; N -1.61 1.04 2.93; Mo -1.28 1.84 -2.88; Mo 1.40 1.83 -2.86; Ti 0.07 -3.26 1.73; Mo 2.29 -0.72 -2.84; Ti 2.84 1.90 1.78; Mo 2.32 3.12 -0.63; Ti -3.15 1.87 1.76; Ti -0.10 0.18 4.15; Mo -3.15 -0.73 -2.86; Mo 0.49 -3.32 -2.82; N 2.94 -1.54 2.92; Mo -3.05 3.15 -0.64; N -2.98 -1.54 2.94; N -0.25 3.59 2.92; Mo -0.43 -4.61 -0.59; Ti -2.85 -3.26 1.74; Ti 2.99 -3.26 1.73; Ti 1.16 4.44 1.73; Mo -2.24 -3.33 -2.83; Ti 1.44 -2.39 4.13; Ti -1.49 -2.39 4.15; Ti 2.84 0.19 4.14; Ti -1.78 4.44 1.73; Ti 1.27 2.74 4.13; Mo 0.50 0.55 -5.07; Ti -3.06 0.18 4.15; Mo 2.33 -4.59 -0.59; Ti -1.68 2.73 4.13; N -1.42 -4.11 2.92; N 1.50 -4.11 2.92; Mo 0.53 4.42 -2.85; Mo -4.03 1.85 -2.87; N 2.69 3.61 2.93; Mo 3.23 -3.32 -2.81; Mo -2.23 0.55 -5.08; Mo -1.31 -2.01 -5.04; N 1.38 -0.69 5.39; N -3.18 3.59 2.93; Mo 1.42 -2.03 -5.05; Mo -3.19 -4.62 -0.61; N -1.56 -0.69 5.39; Mo -2.22 4.42 -2.85; N -0.19 1.88 5.39; Mo -1.22 5.70 -0.60; Mo 1.52 5.74 -0.62; Mo -0.41 3.13 -5.08; Mo 3.24 0.55 -5.06; Ti -1.39 -5.83 1.72; Ti 1.51 -5.84 1.73; N 0.00 -3.26 5.38; N 2.76 1.88 5.39; Mo 2.31 3.12 -5.07; Ti 0.03 -4.97 4.13; Ti 4.37 -2.39 4.13; N -3.13 1.88 5.40; Mo -1.31 -5.89 -2.81; Mo 1.42 -5.88 -2.81; N 4.42 -4.12 2.92; Mo -3.14 3.12 -5.06; Ti -0.29 5.31 4.12; Ti -0.07 -1.56 6.65; Mo -0.41 -4.60 -5.04; Ti 1.30 1.01 6.65; Ti -1.63 1.01 6.65; N 1.16 6.16 2.93; N 2.94 -3.26 5.38; N -2.94 -3.26 5.39; N -1.76 6.16 2.93; N 1.21 4.45 5.39; Ti 2.95 -4.98 4.12; N -1.72 4.45 5.39; Mo 2.32 -4.60 -5.04; Ti 2.65 5.31 4.13; Mo -0.41 -0.74 -7.29; Ti 2.88 -1.55 6.64; Ti -3.22 5.31 4.12; Ti -3.03 -1.56 6.64; Mo -2.17 -7.15 -0.60; Mo -3.14 -4.59 -5.04; Ti -0.22 3.59 6.65; Mo -1.32 1.83 -7.31; Mo 1.41 1.83 -7.30; Ti 2.59 7.02 1.72; Mo 2.32 -0.74 -7.28; Mo -1.31 5.69 -5.05; Mo 1.41 5.69 -5.06; N -0.17 0.15 7.87; Mo 2.34 6.99 -2.82; Ti -1.45 -4.12 6.65; Ti 1.50 -4.12 6.65; Mo -3.13 -0.74 -7.29; Mo 0.50 -3.31 -7.27; Ti 2.71 3.58 6.65; N -1.40 -5.83 5.38; N 1.52 -5.84 5.39; Ti -3.15 3.59 6.65; Mo -2.23 -3.32 -7.28; N 1.45 -2.40 7.85; N 2.79 0.15 7.86; N -1.52 -2.41 7.85; N 1.22 2.72 7.86; N -3.12 0.15 7.87; N -1.70 2.73 7.86; Mo 0.50 4.40 -7.30; Mo -4.05 1.83 -7.31; Mo 3.23 -3.32 -7.28; Mo -2.23 4.40 -7.30; Ti 4.44 -4.12 6.65; Mo -2.22 -7.17 -5.05; Ti 1.32 -0.68 9.02; Ti 1.20 6.17 6.65; Ti -1.65 -0.69 9.03; Ti -1.73 6.17 6.65; N 2.63 7.03 5.39; Ti -0.28 1.88 9.05; N 0.06 -4.97 7.85; N 4.40 -2.40 7.85; Mo -1.32 -5.89 -7.28; Mo 1.41 -5.89 -7.28; N -0.26 5.31 7.85; Mo 0.52 0.54 -9.52; Ti 0.01 -3.24 9.02; Ti 2.66 1.88 9.04; N 2.99 -4.97 7.85; Ti -3.20 1.88 9.05; Mo -1.30 -2.03 -9.49; Mo -2.22 0.54 -9.53; Mo 1.42 -2.03 -9.48; N 2.65 5.31 7.85; N -3.18 5.32 7.85; Ti 4.30 -0.67 9.02; Mo -0.41 3.12 -9.54; Ti 2.98 -3.24 9.03; Ti 1.17 4.45 9.05; Ti -1.73 4.46 9.05; Mo 2.32 3.12 -9.53; Mo 2.31 6.97 -7.29; Mo -3.15 3.12 -9.53; Mo -4.03 -2.03 -9.51; Mo -0.42 -4.61 -9.49; Mo 2.30 -4.61 -9.49; Ti -1.35 -5.82 9.04; Ti 1.57 -5.82 9.05; Mo -3.14 -4.60 -9.48; Mo -1.33 5.68 -9.52; Mo 1.40 5.68 -9.53; Mo 1.06 0.69 11.40; Mo -1.66 0.69 11.40; Mo -0.77 -1.91 11.39; Mo 1.93 -1.93 11.40; Ti 2.65 7.03 9.05; Mo 0.13 3.25 11.38; Mo 3.78 0.68 11.39; Mo -2.64 3.23 11.37; Mo -2.24 -7.18 -9.51; Mo 2.88 3.26 11.39; Mo 0.03 -4.53 11.43; Mo 4.62 -1.95 11.42; Mo 2.73 -4.53 11.41; Mo -0.89 5.78 11.37; Mo 1.87 5.79 11.37; Mo -3.63 5.76 11.39"}, "run_times": ["relaxations with the learned potential PET-MAD, which propose the guest's sites, 3 runs (128 to 175 atoms): 116 to 480 s each on 16 vCPUs (AMD EPYC).", "r²SCAN relaxation, 14 runs (128 to 176 atoms): 151 to 818 s each on 8 vCPUs (AMD EPYC, Intel Xeon).", "r²SCAN single point, with a search for lower electronic states, in the DFT code, 15 runs (128 to 176 atoms): 35 to 118 s each on one H200.", "PBEsol stresses of the perfect crystal, for its lattice, in the DFT code (1 atoms): 5 s on 16 vCPUs (AMD EPYC).", "PBEsol single point, with a search for lower electronic states, in the DFT code, 3 runs (128 to 175 atoms): 30 to 40 s each on one H100.", "PBEsol single point, with a search for lower electronic states, in the DFT code (128 atoms): 269 s on 16 vCPUs (AMD EPYC).", "RPBE stresses of the perfect crystal, for its lattice, in the DFT code (1 atoms): 4 s on 16 vCPUs (AMD EPYC).", "RPBE single point, with a search for lower electronic states, in the DFT code, 2 runs (128 to 175 atoms): 21 to 31 s each on one H100.", "RPBE single point, with a search for lower electronic states, in the DFT code (128 atoms): 164 s on 16 vCPUs (AMD EPYC).", "PBEsol single point, with a search for lower electronic states, in the DFT code, 4 runs (175 to 176 atoms): 32 to 50 s each on one H200.", "RPBE single point, with a search for lower electronic states, in the DFT code, 5 runs (175 to 176 atoms): 34 to 45 s each on one H200.", "r²SCAN relaxation, 6 runs (175 to 176 atoms): 32 to 47 s each on one H200."]}